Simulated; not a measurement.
{"formula": "Cd8Te7Se", "space_group": "F-43m", "property": "phonon-limited carrier mobility", "of": {"carriers": "electrons"}, "method": {"name": "An attempt at the iterated Boltzmann equation with all phonons and electron–phonon matrix elements in PBEsol at the structure given, dipoles and quadrupoles included, on bands that our own script fitted to HSE06's, with spin–orbit coupling in the bands but not in the permittivities", "program": "ABINIT 10.8.3, and our DFT code for HSE06's bands"}, "notes": ["The mobility is the ordered model's. Order can split the bands' edges, and scattering by disorder is left out, so the disordered alloy's may be several times lower.", "The remaining notes are on the crystal's structure and ground state.", "Without spin–orbit coupling, a narrow gap in r²SCAN+rVV10 of a compound of Sb, Te, Hg or Tl can be too wide as well as too narrow.", "With spin–orbit coupling a gap in r²SCAN+rVV10 is usually too narrow, so it needn't be nearer the real one than the gap without."], "caution": "Some of these results are doubtful; see the notes after them.", "values": {"drift_mobility_300K_cm2_per_V_s": null}, "structure": {"cell": {"a": 12.931}, "sites": [["Cd", "16e", 0.1254, 0.1254, 0.1254], ["Cd", "16e", 0.6201, 0.6201, 0.6201], ["Te", "4a", 0, 0, 0], ["Te", "24g", 0.5011, 0.25, 0.25], ["Se", "4b", 0.5, 0.5, 0.5]], "relaxed_in": "r²SCAN+rVV10", "starting_structure": "an ordered model of a disordered alloy, made by putting other elements into a structure from the Materials Project or the Crystallography Open Database and relaxing it with the learned potential PET-OMat"}, "ground_state": {"method": "r²SCAN+rVV10", "program": "our DFT code", "energy_above_hull_meV_per_atom": 7, "magnetic_order": "none"}, "notes_on_the_results": {"notes": ["No value is given, since with spin–orbit coupling, PBEsol leaves only 0.20 eV between the valence and conduction states at the band edge, and may even have them in the wrong order.", "The run's numbers follow all the same, and may be far off. Its mobility at 300 K came out at 1,600 cm²/(V s).", "The electrons lie in one valley at Γ.", "Averaged over the electrons at 300 K, their conductivity mass is 0.11 mₑ and their density-of-states mass 0.10 mₑ. The mobility and that conductivity mass imply that they lose their momentum every 100 fs.", "With PBEsol's gap widened by 0.91 eV, and without spin–orbit coupling, the electronic permittivity is 7.3 and the static one 10.5. The difference between their inverses, 0.041, and the polar phonons' energy set how strongly those of long wavelength scatter. The highest phonon has 21 meV, though the polar ones that scatter most may lie lower. At shorter wavelengths the scattering keeps more of PBEsol's own screening.", "With a third as many wavevectors for the carriers, the mobility changes by under 2%.", "The remaining notes are on the crystal's structure and ground state.", "The ground state's band edges weren't searched for again with spin–orbit coupling, so its gap with that may be too wide."], "on_the_method": {"known_error": "It leaves out defects, dopants, polarons and two-phonon scattering, and our tests, in which ten mobilities came out 0.7 to 3.2 times those measured, had no run that failed a check, as this one did."}}, "run_times": {"this_property": ["ABINIT, PBEsol search for band valleys with its ground state (16 atoms, bands with spin–orbit coupling): 3.8 h on 32 vCPUs (Intel Xeon).", "ABINIT, PBEsol DFPT electron–phonon coupling with its ground state and iterative Boltzmann mobilities (16 atoms, 2×2×2 q-mesh, k-meshes up to 68×68×68 near the band edge, bands with spin–orbit coupling): 16 h on 60 vCPUs (AMD EPYC)."]}}